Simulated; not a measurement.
{"formula": "Sr5Fe4MoO15", "space_group": "C2/m", "property": "effective masses", "method": {"name": "r²SCAN+U without spin–orbit coupling or phonons, as the bare bands' conductivity masses, averaged over each edge's carriers at 300 K", "program": "The DFT code and BoltzTraP2 26.3.1", "known_error": "We have no test on magnets, whose masses depend strongly on the functional and the U."}, "notes": ["A carrier's mass is the harmonic mean over directions.", "The distance to the next band is the least at one k-point, among the states within 0.1 eV of the edge.", "A density-of-states mass is that of one band with both spins which would hold as many carriers.", "The moments are held in their order, which a real crystal may have lost at 300 K. Another order, even of nearly the same energy, can halve or double a heavy mass.", "The calculated cell is nearly 5 copies of a smaller one. That folds the bands, so the next band can be the same one, brought from another wavevector.", "These masses can depend strongly on the U, and with the same U two codes differed by a quarter in one of our tests. Real carriers in such a crystal may hop as small polarons, which are left out.", "The remaining notes are on the crystal's structure and ground state.", "In our tests on oxides, the gap in r²SCAN with a U missed measured ones by 0.5 eV on average, and was about as often too wide as too narrow.", "r²SCAN+U can choose the wrong magnetic order, or give one to a crystal that really has none."], "caution": "Some of these results are doubtful; see the notes after them.", "structure": {"cell": {"a": 16.565, "b": 5.518, "c": 6.771, "beta": 105.74}, "sites": [["Sr", "2a", 0, 0, 0], ["Sr", "4i", 0.2039, 0, 0.8058], ["Sr", "4i", 0.3946, 0, 0.6026], ["Fe", "4i", 0.2032, 0, 0.2982], ["Fe", "4i", 0.3985, 0, 0.0901], ["Mo", "2c", 0, 0, 0.5], ["O", "2b", 0, 0.5, 0], ["O", "4f", 0.25, 0.25, 0.5], ["O", "4i", 0.0987, 0, 0.4086], ["O", "4i", 0.304, 0, 0.1988], ["O", "8j", 0.0469, 0.2447, 0.6961], ["O", "8j", 0.1495, 0.2461, 0.1025]], "relaxed_in": "r²SCAN+U (U = 2.5 eV on Fe and 2.7 eV on Mo)", "starting_structure": "a calculated one from the Materials Project"}, "values": {"electron_mass_mₑ": 0.79, "electron_masses_by_direction_mₑ": {"along b": 0.64, "at 19° from a": 0.66, "at 19° from the normal to the ab plane": 1.4}, "electron_density_of_states_mass_mₑ": 0.95, "effective_density_of_conduction_states_at_300_K_per_cm3": 2.3e+19, "distance_to_the_next_conduction_band_of_its_spin_eV": 0.64, "distance_to_the_conduction_bottom_of_the_other_spin_eV": 1.24, "hole_mass_mₑ": 0.91, "hole_masses_by_direction_mₑ": {"at 4° from a": 0.47, "along b": 1.2, "at 4° from the normal to the ab plane": 3.1}, "hole_density_of_states_mass_mₑ": 2.0, "effective_density_of_valence_states_at_300_K_per_cm3": 7e+19, "distance_to_the_next_valence_band_of_its_spin_eV": 0.11, "distance_to_the_valence_top_of_the_other_spin_eV": 0.34}, "ground_state": {"method": "r²SCAN+U", "program": "dft", "energy_above_hull_meV_per_atom": 11, "magnetic_order": "ferrimagnetic", "kind_of_order_is_decided_in_this_method": false}, "notes_on_the_results": {"notes": ["The gap of these bands, 0.17 eV, is well under HSE06's, 0.62, but HSE06 can overstate the gaps of such compounds, so either may be the nearer.", "The real crystal may be a metal, without these band edges.", "The remaining notes are on the crystal's structure and ground state.", "The magnetic order is undecided, since the lowest states are too close to rank with confidence.", "In its magnetic order, a distortion shifts atoms by up to 0.08 Å, which is averaged out in the structure that is given."]}, "run_times": {"this_property": ["r²SCAN+U single point with band energies, 7 runs (25 atoms, 147 k-points, spin-polarised): from 54 s (bands at 2 k-points) to 3.6 min (bands at 320 k-points) on 16 vCPUs (AMD EPYC), summing to 16 min.", "BoltzTraP2, band interpolation and Boltzmann transport (25 atoms, 7 bands, 610 irreducible k-points): 28 s on 4 vCPUs (Intel Xeon).", "Together these used 4.3 vCPU-hours."]}}